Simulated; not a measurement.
{"formula": "Pt6Cu5Au", "space_group": "Immm", "property": "plasma frequency and Fermi velocity", "method": {"name": "r²SCAN", "program": "The DFT code and BoltzTraP2 26.3.1", "known_error": "In our tests on 28 metals, its plasma frequencies missed the measured ones by 13% in the median and were mostly too high, most of all in the magnets Fe and FeSn, at 1.7 and 2.6 times the measured."}, "notes": ["BoltzTraP2 interpolated the bands from 11197 irreducible k-points. The sums over the Fermi surface are at 300 K, without spin–orbit coupling. The plasma frequency is Drude's, unscreened. All electrons are taken to have one mean free path λ, which isn't calculated. Correlations that make electrons heavier are left out."], "structure": {"cell": {"a": 3.91, "b": 7.339, "c": 11.695}, "sites": [["Pt", "4g", 0, 0.2303, 0], ["Pt", "8l", 0, 0.2611, 0.3307], ["Cu", "2b", 0, 0.5, 0.5], ["Cu", "4i", 0, 0, 0.1738], ["Cu", "4j", 0.5, 0, 0.3362], ["Au", "2c", 0.5, 0.5, 0]], "relaxed_in": "r²SCAN", "starting_structure": "a calculated one from the Alexandria database"}, "values": {"plasma_frequency_eV": 5.59, "rms_fermi_velocity_1e5_m_per_s": 4.44, "resistivity_times_mean_free_path_1e-16_ohm_m2": 8.52, "lowest_plasma_frequency_eV": 5.22, "highest_plasma_frequency_eV": 5.83, "resistivity_times_mean_free_path_along_best_axis_1e-16_ohm_m2": 7.7, "resistivity_times_mean_free_path_along_worst_axis_1e-16_ohm_m2": 9.94}, "ground_state": {"method": "r²SCAN", "program": "dft", "energy_above_hull_meV_per_atom": 52, "magnetic_order": "none"}, "notes_on_the_results": {"notes": ["The plasma frequency is 5.83 eV along a, 5.70 along c and 5.22 along b, with a root mean square of 5.59. On their own k-mesh, these sums have 0.85 states per eV and atom at the Fermi level.", "The resistivity times λ is 7.70 × 10⁻¹⁶ Ω m² along a, 8.24 along c and 9.94 along b, with a harmonic mean of 8.52."]}, "run_times": {"this_property": ["r²SCAN single point with band energies, 30 runs (12 atoms, 300 k-points): from 14 s (bands at 78 k-points) to 57 s (bands at 660 k-points) on 16 vCPUs (Intel Xeon), summing to 18 min.", "BoltzTraP2, band interpolation and Boltzmann transport, 4 runs (12 atoms, 11 bands): from 11 s (78 irreducible k-points) to 31 s (1,319 irreducible k-points) on 4 vCPUs (Intel Xeon), summing to 85 s.", "BoltzTraP2, band interpolation and Boltzmann transport, 2 runs (12 atoms, 11 bands): 52 s (3,789 irreducible k-points) and 8.1 min (11,197 irreducible k-points) on 32 vCPUs.", "Together these used 9.5 vCPU-hours."]}}